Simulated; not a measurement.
{"series": "SiF3N(CH3)2*, on the clean faces of conductors", "what_changes": "the face", "about": "These values are gathered from the members' own records, and the series may have further members that aren't given here. A pair of members is compared in the methods that have both. The methods disagree on it if two put it in opposite orders, each by more than any stated margin, and it's otherwise too close to tell if one is within that margin. Signs are counted likewise. A percentage is null where the mean size is within the margin. Agreement between methods doesn't show that they're right.", "quantities": [{"quantity": "the energy of SiF3N(CH3)2(g) → SiF3N(CH3)2*, in eV", "methods_and_checks": ["Plane-wave PAW DFT. rev-vdW-DF2 made the structures and vibrations, from starts that learned potentials proposed, and r²SCAN+rVV10, optB88-vdW and RPBE are single points on those structures. optB88-vdW is close kin to rev-vdW-DF2, so their agreement shows little, and RPBE has no dispersion, so it binds large fragments too weakly. A star marks what is adsorbed. Each fragment is alone in its cell on a clean face, where a film that grows is crowded and rough. Energies are electronic, with no zero-point energy unless they say so. Against 9 binding energies of H, O and small molecules on Ru, Rh and Ir, derived from measurements, the mean absolute error was 0.33 eV (29% of the mean size) in rev-vdW-DF2, 0.49 (43%) in r²SCAN+rVV10, 0.33 (29%) in optB88-vdW and 0.29 (25%) in RPBE. In rev-vdW-DF2, all of them were too strong. RPBE's error is mostly that of NH₃ and two alkanes, which it binds too weakly or not at all. In rev-vdW-DF2, 7 differences between them of over 0.2 eV (0.61 on average) were 25% off, and 100% had the right sign. So rev-vdW-DF2 missed our pass mark (0.2 eV and 25%, with differences under 50% off and 85% right in sign). Trends between faces are barely tested. No measured case had a halogen, a precursor or a large ligand, or was on Mo or a compound."], "members": [{"member": "C49-TiSi₂(021)", "rev-vdW-DF2": -0.53, "r²SCAN+rVV10": -0.56, "optB88-vdW": -0.63, "RPBE": 0.22}, {"member": "C54-TiSi₂(111)", "rev-vdW-DF2": -0.51, "r²SCAN+rVV10": -0.54, "optB88-vdW": -0.62, "RPBE": 0.23}, {"member": "C54-TiSi₂(131)", "rev-vdW-DF2": -1.09, "r²SCAN+rVV10": -1.22, "optB88-vdW": -1.19, "RPBE": -0.05}, {"member": "CoSi(100)", "rev-vdW-DF2": -0.9, "r²SCAN+rVV10": -1.1, "optB88-vdW": -0.99, "RPBE": 0.24}, {"member": "CoSi₂(110)", "rev-vdW-DF2": -0.58, "r²SCAN+rVV10": -0.74, "optB88-vdW": -0.69, "RPBE": 0.4}, {"member": "CoSi₂(111)", "rev-vdW-DF2": -0.53, "r²SCAN+rVV10": -0.62, "optB88-vdW": -0.62, "RPBE": 0.38}, {"member": "HfSi(210)", "rev-vdW-DF2": -0.92, "r²SCAN+rVV10": -1.06, "optB88-vdW": -1.02, "RPBE": 0.16}, {"member": "IrSi(011)", "rev-vdW-DF2": -0.98, "r²SCAN+rVV10": -1.27, "optB88-vdW": -1.02, "RPBE": 0.13}, {"member": "MnP-type RhSi(011)", "rev-vdW-DF2": -0.89, "r²SCAN+rVV10": -1.1, "optB88-vdW": -0.96, "RPBE": 0.19}, {"member": "Mo₃Si(110)", "rev-vdW-DF2": -0.59, "r²SCAN+rVV10": -0.69, "optB88-vdW": -0.68, "RPBE": 0.38}, {"member": "Mo₅Si₃(110)", "rev-vdW-DF2": -0.46, "r²SCAN+rVV10": -0.52, "optB88-vdW": -0.59, "RPBE": 0.22}, {"member": "NbSi₂(10-12)", "rev-vdW-DF2": -0.57, "r²SCAN+rVV10": -0.62, "optB88-vdW": -0.66, "RPBE": 0.3}, {"member": "NiSi(010)", "rev-vdW-DF2": -0.56, "r²SCAN+rVV10": -0.8, "optB88-vdW": -0.62, "RPBE": 0.64}, {"member": "NiSi(111)", "rev-vdW-DF2": -0.67, "r²SCAN+rVV10": -0.88, "optB88-vdW": -0.72, "RPBE": 0.42}, {"member": "NiSi₂(111)", "rev-vdW-DF2": -0.49, "r²SCAN+rVV10": -0.54, "optB88-vdW": -0.61, "RPBE": 0.26}, {"member": "PtSi(011)", "rev-vdW-DF2": -0.82, "r²SCAN+rVV10": -1.09, "optB88-vdW": -0.89, "RPBE": 0.25}, {"member": "TaSi₂(10-12)", "rev-vdW-DF2": -0.58, "r²SCAN+rVV10": -0.64, "optB88-vdW": -0.67, "RPBE": 0.3}, {"member": "Ti₅Si₃(0001)", "note": "It has no spin in r²SCAN+rVV10, which would make the slab a stronger magnet. Its energy includes rev-vdW-DF2's change with spin less the clean slab's, of -0.01 eV. It had the program's warning on its electronic state: unconfirmed state.", "rev-vdW-DF2": -2.1, "r²SCAN+rVV10": -2.28, "optB88-vdW": -2.12, "RPBE": -0.68}, {"member": "ZrSi₂(021)", "rev-vdW-DF2": -0.5, "r²SCAN+rVV10": -0.54, "optB88-vdW": -0.61, "RPBE": 0.21}, {"member": "hexagonal MoSi₂(10-11)", "rev-vdW-DF2": -0.51, "r²SCAN+rVV10": -0.55, "optB88-vdW": -0.64, "RPBE": 0.26}, {"member": "tetragonal MoSi₂(110)", "rev-vdW-DF2": -0.73, "r²SCAN+rVV10": -0.85, "optB88-vdW": -0.82, "RPBE": 0.4}, {"member": "tetragonal MoSi₂(112)", "rev-vdW-DF2": -0.83, "r²SCAN+rVV10": -0.97, "optB88-vdW": -0.89, "RPBE": 0.2}, {"member": "tetragonal WSi₂(112)", "rev-vdW-DF2": -0.84, "r²SCAN+rVV10": -1.01, "optB88-vdW": -0.9, "RPBE": 0.21}, {"member": "δ-Ni₂Si(100)", "rev-vdW-DF2": -1.1, "r²SCAN+rVV10": -1.36, "optB88-vdW": -1.18, "RPBE": -0.02}], "agreement": {"margin": 0.05, "all methods but RPBE": {"on_each_member's_sign": {"agree": 24, "disagree": 0}, "on_each_pair's_order": {"agree": 203, "disagree": 2, "too_close_to_tell": 71}}, "all methods": {"on_each_member's_sign": {"agree": 1, "disagree": 21, "too_close_to_tell": 2}, "on_each_pair's_order": {"agree": 138, "disagree": 56, "too_close_to_tell": 82}}, "r²SCAN+rVV10 against rev-vdW-DF2": {"on_each_member's_sign": {"agree": 24, "disagree": 0}, "on_each_pair's_order": {"agree": 221, "disagree": 0, "too_close_to_tell": 55}, "mean_difference": -0.136, "mean_absolute_difference_as_percent_of_the_mean_size": 17.9, "mean_absolute_difference_in_changes_between_members_as_percent_of_their_mean_size": 29.4}, "optB88-vdW against rev-vdW-DF2": {"on_each_member's_sign": {"agree": 24, "disagree": 0}, "on_each_pair's_order": {"agree": 210, "disagree": 0, "too_close_to_tell": 66}, "mean_difference": -0.0858, "mean_absolute_difference_as_percent_of_the_mean_size": 11.3, "mean_absolute_difference_in_changes_between_members_as_percent_of_their_mean_size": 9.6}, "RPBE against rev-vdW-DF2": {"on_each_member's_sign": {"agree": 1, "disagree": 21, "too_close_to_tell": 2}, "on_each_pair's_order": {"agree": 143, "disagree": 37, "too_close_to_tell": 96}, "mean_difference": 0.98, "mean_absolute_difference_as_percent_of_the_mean_size": 128.7, "mean_absolute_difference_in_changes_between_members_as_percent_of_their_mean_size": 62.8}}}]}